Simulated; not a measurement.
{"formula": "MnAlW2O8", "space_group": "Pc", "property": "relaxed structure and formation energy", "method": {"name": "r²SCAN+U (U = 1.7 eV on Mn and 3 eV on W)", "program": "dft", "known_error": "On oxides and halides with a U in our tests, it missed measured formation enthalpies by 0.03 eV per atom and volumes by 1% on average. Its competing phases and elements may have used any of our builds. Put on one zero, their energies agreed within 0.13 meV per atom in nine of ten, but about one magnetic run in fifty ended in another state."}, "notes": ["A learned potential took the relaxation's first steps, and DFT finished it. No distortion of lower symmetry was looked for, except any that an order of spins or orbitals brings, so the crystal may be unstable against one.", "The values with spin–orbit coupling rest on a further run, with no atom moved and the spins started along c. All the others leave it out.", "The hull is built from a list of measured and predicted phases of these elements, in the same method. Most of those were relaxed by a learned potential and then loosely by DFT, which in a few left the potential's cell as it was.", "The energies of the metals with a U, and of O₂, F₂ and Cl₂, each have a shift that is fitted to measured formation enthalpies.", "A label such as W1 counts that element's sites, in the structure's order.", "The formation energy is relative to Mn's fitted energy, fcc Al, W's fitted energy and O₂'s fitted energy.", "Its gap is called direct or indirect in the zone of the magnetic cell, which is twice as large as the crystal's primitive cell and folds its bands.", "The formation energy isn't corrected for spin–orbit coupling.", "The gap in r²SCAN+U may be too narrow, but a U on Mo or W can also open a gap in a crystal that is really a metal.", "The magnetic orders were compared without spin–orbit coupling, which is strong on W, and can change which is lowest.", "r²SCAN+U can choose the wrong magnetic order, or give one to a crystal that really has none."], "caution": "Some of these results are doubtful; see the notes after them.", "values": {"formation_energy_eV_per_atom": -2.397, "energy_above_hull_meV_per_atom": 66, "band_gap_eV": 1.61, "gap_is_direct": false, "least_direct_gap_eV": 1.63, "density_g_per_cm3": 7.47, "volume_Å3_per_atom": 10.69, "magnetic_order": "antiferromagnetic", "kind_of_order_is_decided_in_this_method": true, "net_moment_μB_per_formula_unit": 0.0, "band_gap_with_spin_orbit_eV": 1.49, "dimensions_of_bonding": 3, "is_polar": true, "nearest_neighbours_Å": {"W–O": 1.81, "Al–O": 1.83, "Mn–O": 2.03}, "neighbours": {"Mn": "6 O at 2.03 to 2.20 Å [MnO₆ octahedron, angles 76 to 102°]", "Al": "6 O at 1.83 to 2.01 Å [AlO₆ octahedron, angles 81 to 103°]", "W1": "6 O at 1.81 to 2.11 Å [WO₆ octahedron, uneven bonds, angles 74 to 104°]", "W2": "6 O at 1.82 to 2.12 Å [WO₆ octahedron, uneven bonds, angles 79 to 101°]", "O1 and O8": "2 W at 1.96 to 2.12 Å and 1 Al at 1.91 to 2.00 Å", "O2, O3, O6 and O7": "1 W at 1.81 to 1.91 Å, 1 Al at 1.83 to 2.01 Å and 1 Mn at 2.10 to 2.20 Å", "O4 and O5": "2 W at 1.89 to 2.09 Å and 1 Mn at 2.03 to 2.07 Å"}, "shortest_distances_of_other_pairs_Å": {"Mn–Al": 3.07, "W–W": 3.14, "Al–W": 3.47, "Mn–W": 3.5}, "lowest_mixture_of_other_formulas": [{"formula": "AlWO4", "space_group": "C2/m", "share_of_atoms": 0.5, "formation_energy_eV_per_atom": -2.673, "structure_is_from": "the Materials Project"}, {"formula": "MnWO4", "space_group": "P2/c", "share_of_atoms": 0.5, "formation_energy_eV_per_atom": -2.255, "structure_is_from": "the Materials Project"}], "energy_above_that_mixture_meV_per_atom": 66}, "structure": {"cell": {"a": 5.025, "b": 5.576, "c": 10.366, "beta": 117.93}, "sites": [["Mn", "2a", 0, 0.154, 0], ["Al", "2a", 0.4984, 0.1654, 0.5011], ["W", "2a", 0.2422, 0.3247, 0.7468], ["W", "2a", 0.7425, 0.3337, 0.2504], ["O", "2a", 0.18, 0.3817, 0.3576], ["O", "2a", 0.2572, 0.1042, 0.8785], ["O", "2a", 0.2841, 0.1396, 0.6025], ["O", "2a", 0.325, 0.39, 0.1391], ["O", "2a", 0.6905, 0.3798, 0.8511], ["O", "2a", 0.7023, 0.1459, 0.3844], ["O", "2a", 0.7521, 0.1069, 0.1235], ["O", "2a", 0.7977, 0.3865, 0.6263]], "relaxed_in": "r²SCAN+U (U = 1.7 eV on Mn and 3 eV on W)", "before_relaxation": {"source": "a calculated one from the Materials Project", "space_group": "Pc", "cell": {"a": 5.122, "b": 5.672, "c": 10.48, "beta": 117.77}, "sites": [["Mn", "2a", 0, 0.1511, 0], ["Al", "2a", 0.499, 0.1572, 0.5025], ["W", "2a", 0.2413, 0.3293, 0.7465], ["W", "2a", 0.7419, 0.338, 0.2516], ["O", "2a", 0.177, 0.3801, 0.3579], ["O", "2a", 0.2553, 0.1036, 0.8792], ["O", "2a", 0.2848, 0.139, 0.6026], ["O", "2a", 0.3212, 0.39, 0.1393], ["O", "2a", 0.6897, 0.3835, 0.8544], ["O", "2a", 0.6997, 0.1441, 0.3855], ["O", "2a", 0.7501, 0.1082, 0.1234], ["O", "2a", 0.7951, 0.3836, 0.6284]]}}, "notes_on_the_results": {"notes": ["Through its 6 O, Mn shares edges with 2 Al, and corners with 8 W. Through its 6 O, Al shares edges with 2 Mn, and corners with 8 W. Through its 6 O, each W shares edges with 2 W, and corners with 4 Mn and 4 Al.", "No other structure of this formula was found to lie lower.", "Occupations of the d shells' natural orbitals, out of 1 for each spin, with U = 1.7 eV on Mn and 3 eV on W: Mn, majority 0.99 × 3, 0.97, 0.96 and minority 0.11, 0.09, 0.04, 0.03, 0.02; W1, majority 0.97, 0.38, 0.35, 0.31, 0.29 and minority 0.35, 0.34, 0.28, 0.26, 0.19; W2, majority 0.40, 0.39, 0.35, 0.34, 0.32 and minority 0.39 × 2, 0.35, 0.32, 0.29.", "The electrons with a U may settle in several states, and this is the lowest that a search found in this cell.", "Its band edges weren't searched for again with spin–orbit coupling, so its gap with that may be too wide."]}, "run_times": {"relaxation_and_ground_state": ["The learned potential PET-OMat, first guess at the structure, which DFT may not use (24 atoms): 11 s on 4 vCPUs (AMD EPYC).", "r²SCAN+U single point, 7 runs (24 atoms, spin-polarised): from 22 s (32 k-points, light settings) to 43 s (36 k-points) on 4 vCPUs (AMD EPYC), summing to 3.4 min.", "r²SCAN+U single point, 25 runs (spin-polarised): from 12 s (24 atoms, 24 k-points, light settings) to 69 s (48 atoms, 105 k-points) on 16 vCPUs (AMD EPYC), summing to 9.5 min.", "r²SCAN+U search for the lowest filling of the orbitals, 2 runs (spin-polarised, light settings): 44 s (48 atoms, 9 k-points) and 5.1 min (24 atoms, 12 k-points) on 4 vCPUs (AMD EPYC).", "r²SCAN+U relaxation, 2 runs (spin-polarised): 38 s (24 atoms, 36 k-points, 10 steps) and 81 s (48 atoms, 24 k-points, 8 steps) on 16 vCPUs (AMD EPYC).", "r²SCAN+U single point with band energies, 4 runs (48 atoms, spin-polarised): from 33 s (12 k-points, bands at 13 k-points) to 2.5 min (105 k-points, bands at 73 k-points) on 16 vCPUs (AMD EPYC), summing to 6.7 min.", "r²SCAN+U+SOC single point with band energies (48 atoms, 12 k-points, bands at 13 k-points): 73 s on 16 vCPUs (AMD EPYC).", "Together these used 5.8 vCPU-hours."]}}